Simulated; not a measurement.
{"formula": "Tl2TiGe3O9", "space_group": "P6_3/m", "property": "spin–orbit splittings at the band edges", "method": {"name": "r²SCAN with spin–orbit coupling", "program": "dft", "known_error": "In our tests on 11 semiconductors with no atom heavier than tellurium, r²SCAN's split-off energies were typically 5% under the measured ones (in Carrier and Wei, arXiv:cond-mat/0403409), while its gaps are usually too narrow, and its spin splittings have had only one test against measurement (Sakano et al., arXiv:1205.3005)."}, "notes": ["The bands, and so the gap, were made self-consistent with spin–orbit coupling, with no atom moved.", "The crystal has an inversion, which with time reversal keeps every level twofold, so no band's spins are split.", "The remaining notes are on the crystal's structure and ground state.", "In a wide-gap oxide of Ti, V, Nb, Ta, Mo or W, the gap in r²SCAN is typically 0 to 15% below the measured edge of absorption, by our tests."], "values": {"r²SCAN_gap_without_the_coupling_eV": 3.11, "r²SCAN_gap_with_the_coupling_eV": 3.05, "valence_top_at": "M", "conduction_bottom_at": "M", "valence_spin_splitting_meV": 0, "valence_spin_splitting_coefficient_α_eV_Å": 0, "conduction_spin_splitting_meV": 0, "conduction_spin_splitting_coefficient_α_eV_Å": 0}, "structure": {"cell": {"a": 6.991, "c": 10.364}, "sites": [["Tl", "4f", "1/3", "2/3", 0.0553], ["Ti", "2b", 0, 0, 0], ["Ge", "6h", 0.3669, 0.1221, 0.25], ["O", "6h", 0.476, 0.4108, 0.25], ["O", "12i", 0.0027, 0.7716, 0.6078]], "relaxed_in": "r²SCAN", "starting_structure": "a measured one from the Crystallography Open Database"}, "ground_state": {"method": "r²SCAN", "program": "dft", "energy_above_hull_meV_per_atom": 2, "magnetic_order": "none"}, "notes_on_the_results": {"notes": ["Without the coupling, neither edge is a threefold level that lies clear of the other bands, so no split-off energy is given."]}, "run_times": {"this_property": ["r²SCAN+SOC single point with band energies (30 atoms, 48 k-points, with a search for the band edges over many further k-points): 21 s on 16 vCPUs (AMD EPYC)."]}}